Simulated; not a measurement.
{"formula": "Y3As2P", "space_group": "P-3m1", "property": "Bader charges", "method": {"name": "r²SCAN, with Bader's analysis of the density", "program": "our DFT code", "known_error": "In our tests on over 100 crystals, our DFT code's and VASP's mean charges of an element differed by 0.01 e in the median, and by about 0.3 e at most, in perchlorates, where our DFT code's match a calculation with all the electrons."}, "notes": ["A Bader charge is not an oxidation state: in a salt it's usually smaller, and in an alloy it also counts how the atoms share the space.", "Our own script averages the atoms' charges, and gives any maximum of the density on a bond between two like atoms of a non-metal or metalloid to those atoms.", "Electrons between the atoms, as in an electride, count as an atom's unless the density has a maximum there."], "values": {"mean_charges_e": {"Y": 1.84, "As": -1.82, "P": -1.89}, "mean_basin_volumes_Å3": {"Y": 15.4, "As": 33.4, "P": 31.7}}, "structure": {"cell": {"a": 4.084, "c": 10.012}, "sites": [["Y", "1a", 0, 0, 0], ["Y", "2d", "1/3", "2/3", 0.3384], ["As", "2d", "1/3", "2/3", 0.8311], ["P", "1b", 0, 0, 0.5]], "relaxed_in": "r²SCAN", "starting_structure": "a calculated one from the Open Quantum Materials Database"}, "ground_state": {"method": "r²SCAN", "program": "our DFT code", "energy_above_hull_meV_per_atom": 3, "magnetic_order": "none"}, "run_times": {"this_property": ["Our DFT code, r²SCAN single point with Bader charges (6 atoms, 576 k-points): 11 s on 4 vCPUs (AMD EPYC)."]}}